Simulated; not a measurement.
{"formula": "NaPuWO4(SeO4)", "space_group": "I-4", "property": "Bader charges", "method": {"name": "r²SCAN+U (U = 1 eV on Pu and 3 eV on W), with Bader's analysis of the density", "program": "our DFT code", "known_error": "In our tests on over 100 crystals, our DFT code's and VASP's mean charges of an element differed by 0.01 e in the median, and by about 0.3 e at most, in perchlorates, where our DFT code's match a calculation with all the electrons."}, "notes": ["A Bader charge is not an oxidation state: in a salt it's usually smaller, and in an alloy it also counts how the atoms share the space.", "Our own script averages the atoms' charges, and gives any maximum of the density on a bond between two like atoms of a non-metal or metalloid to those atoms.", "The values leave out spin–orbit coupling.", "The remaining notes are on the crystal's structure and ground state.", "With spin–orbit coupling a gap in r²SCAN+U is usually too narrow, so it needn't be nearer the real one than the gap without.", "r²SCAN+U can choose the wrong magnetic order, or give one to a crystal that really has none."], "caution": "The crystal's structure or ground state is in some doubt; see the notes after the results.", "values": {"mean_charges_e": {"Na": 0.91, "Pu": 2.3, "W": 3.06, "Se": 2.99, "O": -1.16}, "mean_basin_volumes_Å3": {"Na": 8.6, "Pu": 17.7, "W": 10.1, "Se": 7.4, "O": 14.4}}, "structure": {"cell": {"a": 5.244, "c": 11.551}, "sites": [["Na", "2a", 0, 0, 0], ["Pu", "2c", 0, 0.5, 0.25], ["W", "2b", 0, 0, 0.5], ["Se", "2d", 0, 0.5, 0.75], ["O", "8g", 0.1316, 0.2523, 0.4148], ["O", "8g", 0.1437, 0.7198, 0.8291]], "relaxed_in": "r²SCAN+U (U = 1 eV on Pu and 3 eV on W)", "starting_structure": "a calculated one from the Open Quantum Materials Database"}, "ground_state": {"method": "r²SCAN+U", "program": "our DFT code", "energy_above_hull_meV_per_atom": 55, "magnetic_order": "ferromagnetic", "kind_of_order_is_decided_in_this_method": false}, "notes_on_the_results": {"notes": ["The remaining notes are on the crystal's structure and ground state.", "The ground state's moments on plutonium are the spins alone, without the orbital moments that spin–orbit coupling brings. The real moments on plutonium, and their order, may be quite different, or they may vanish.", "The magnetic order is undecided, since the lowest states are too close to rank with confidence.", "The gap depends on the order: in r²SCAN+U and on the same k-points, another state, with opposed spins and no net moment, has a gap that is 0.05 eV wider.", "An order of the f orbitals strains the crystal by up to 0.2%, which is averaged out in the structure that is given."]}, "run_times": {"this_property": ["Our DFT code, r²SCAN+U single point with Bader charges (12 atoms, 256 k-points, spin-polarised): 89 s on 16 vCPUs (Intel Xeon)."]}}